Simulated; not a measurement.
{"formula": "Pd2CuSn", "space_group": "Fm-3m", "property": "orbital make-up of the electronic states", "method": {"name": "r²SCAN, with Löwdin's projections of the states", "program": "our DFT code", "known_error": "In our tests on 61 crystals, our DFT code and VASP agreed within 0.05 eV on a centre and 1 point on a share nine times in ten, but another choice of orbitals often changes a share by 10 to 60% of itself, and typically moves a centre by 0.1 eV, or by 0.3 for an early metal's d and 0.7 for a metal's p."}, "notes": ["Our DFT code projects the states on free atoms' orbitals, made orthogonal by Löwdin's method, and our own script averages over energy, so counts and shares are approximate.", "A shell's centre is the mean energy of the middle 80% of its filled states, over all its element's atoms, and its marks are the means around their 10% and 90% points. Its count includes its share of the bonds, so a formally empty shell has one too.", "Energies are from the Fermi level, and states are counted down to −12 eV, or −17 for Sn 5s and Sn 5p. A shell may have gaps between its marks, so its centre is a mean and needn't be a level. Weight in a distant band can pull a mark far out, and the centre too.", "Densities of states are of both spins, and are converged to about 5%, except beside narrow peaks and in dips. Those at the Fermi level are averaged over about 0.1 eV, so beside a steep edge they take in its tail.", "The rest of the states lies in shells that aren't named, such as most elements' outer s, or in no orbital, as between the atoms. Most metals' empty p shells aren't projected on, so their neighbours' counts and shares take in part of that weight.", "These states are calculated without spin–orbit coupling, which would split Sn 5p."], "structure": {"cell": {"a": 6.266}, "sites": [["Pd", "8c", 0.25, 0.25, 0.25], ["Cu", "4a", 0, 0, 0], ["Sn", "4b", 0.5, 0.5, 0.5]], "relaxed_in": "r²SCAN", "starting_structure": "a calculated one from the Alexandria database"}, "values": {"filled_shells": {"Pd 4d": {"electrons_per_atom": 9.4, "centre_eV": -3.42, "lower_mark_eV": -5.2, "upper_mark_eV": -1.6}, "Cu 3d": {"electrons_per_atom": 9.8, "centre_eV": -2.56, "lower_mark_eV": -4.1, "upper_mark_eV": -1.7}, "Sn 5s": {"electrons_per_atom": 1.3, "centre_eV": -8.48, "lower_mark_eV": -9.9, "upper_mark_eV": -2.7}, "Sn 5p": {"electrons_per_atom": 2.8, "centre_eV": -4.08, "lower_mark_eV": -6.3, "upper_mark_eV": -0.6}}, "states_at_the_fermi_level_per_eV_per_atom": 0.36, "mean_states_per_eV_per_atom_in_ranges_from_the_fermi_level": {"−1.5 to 0 eV": 0.38, "−0.3 to 0 eV": 0.39, "0 to 0.3 eV": 0.35, "0 to 1.5 eV": 0.3}, "shares_at_the_fermi_level_percent": {"Pd 4d": 35, "Sn 5p": 34, "Cu 3d": 8, "Sn 5s": 5, "the rest": 18}, "states_at_the_fermi_level_per_eV_per_atom_of_its_element": {"Pd 4d": 0.25, "Cu 3d": 0.12, "Sn 5s": 0.075, "Sn 5p": 0.49}}, "ground_state": {"method": "r²SCAN", "program": "our DFT code", "energy_above_hull_meV_per_atom": 11, "magnetic_order": "none"}, "notes_on_the_results": {"notes": ["Within 1.5 eV of the Fermi level the density of states, per eV and atom and averaged over about 0.1 eV, is highest (0.57) at −0.75 eV. It stays above half of that from −0.97 to +0.93 eV. Within 1.5 eV of the Fermi level it is lowest (0.23) at −1.10 eV."]}, "run_times": {"this_property": ["Our DFT code, r²SCAN single point with density of states (4 atoms, 10×10×10 k-mesh, 18×18×18 k-mesh for the density of states): 13 s on 4 vCPUs (AMD EPYC)."]}}